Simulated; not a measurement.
{"formula": "MgNb2Ru5B2", "space_group": "P4/mbm", "property": "orbital make-up of the electronic states", "method": {"name": "r²SCAN, with Löwdin's projections of the states", "program": "our DFT code", "known_error": "In our tests on 61 crystals, our DFT code and VASP agreed within 0.05 eV on a centre and 1 point on a share nine times in ten, but another choice of orbitals often changes a share by 10 to 60% of itself, and typically moves a centre by 0.1 eV, or by 0.3 for an early metal's d and 0.7 for a metal's p."}, "notes": ["Our DFT code projects the states on free atoms' orbitals, made orthogonal by Löwdin's method, and our own script averages over energy, so counts and shares are approximate.", "A shell's centre is the mean energy of the middle 80% of its filled states, over all its element's atoms, and its marks are the means around their 10% and 90% points. Its count includes its share of the bonds, so a formally empty shell has one too.", "Energies are from the Fermi level, and states are counted down to −12 eV, or −17 for Nb 4d and B 2p. A shell may have gaps between its marks, so its centre is a mean and needn't be a level. Weight in a distant band can pull a mark far out, and the centre too.", "Densities of states are of both spins, and are converged to about 5%, except beside narrow peaks and in dips. Those at the Fermi level are averaged over about 0.1 eV, so beside a steep edge they take in its tail.", "The rest of the states lies in shells that aren't named, such as most elements' outer s, or in no orbital, as between the atoms. Most metals' empty p shells aren't projected on, so their neighbours' counts and shares take in part of that weight."], "values": {"filled_shells": {"Nb 4d": {"electrons_per_atom": 4.0, "centre_eV": -2.68, "lower_mark_eV": -5.2, "upper_mark_eV": -0.6}, "Ru 4d": {"electrons_per_atom": 7.3, "centre_eV": -2.65, "lower_mark_eV": -5.3, "upper_mark_eV": -0.6}, "B 2p": {"electrons_per_atom": 2.4, "centre_eV": -4.27, "lower_mark_eV": -6.1, "upper_mark_eV": -1.3}}, "states_at_the_fermi_level_per_eV_per_atom": 0.54, "mean_states_per_eV_per_atom_in_ranges_from_the_fermi_level": {"−1.5 to 0 eV": 0.94, "−0.3 to 0 eV": 0.64, "0 to 0.3 eV": 0.49, "0 to 1.5 eV": 0.43}, "shares_at_the_fermi_level_percent": {"Ru 4d": 66, "Nb 4d": 20, "B 2p": 4, "the rest": 11}, "states_at_the_fermi_level_per_eV_per_atom_of_its_element": {"Nb 4d": 0.54, "Ru 4d": 0.71, "B 2p": 0.094}}, "structure": {"cell": {"a": 9.265, "c": 3.026}, "sites": [["Mg", "2a", 0, 0, 0], ["Nb", "4g", 0.1765, 0.6765, 0], ["Ru", "2c", 0, 0.5, 0.5], ["Ru", "8j", 0.0716, 0.2181, 0.5], ["B", "4g", 0.3745, 0.8745, 0]], "relaxed_in": "r²SCAN", "starting_structure": "a calculated one from the Alexandria database"}, "ground_state": {"method": "r²SCAN", "program": "our DFT code", "energy_above_hull_meV_per_atom": 20, "magnetic_order": "none"}, "notes_on_the_results": {"notes": ["Within 1.5 eV of the Fermi level the density of states, per eV and atom and averaged over about 0.1 eV, is highest (1.23) at −0.75 eV. Within 1.5 eV of the Fermi level it is lowest (0.18) at +1.00 eV."]}, "run_times": {"this_property": ["Our DFT code, r²SCAN single point with density of states (20 atoms, 192 k-points, 1,078-point k-mesh for the density of states): 48 s on 16 vCPUs (Intel Xeon)."]}}